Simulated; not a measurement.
{"formula": "ZnAl10O16", "space_group": "R3m", "property": "point defect", "of": {"defect": "interstitial O"}, "method": {"name": "r²SCAN supercell at one k-point, searched from several starting structures in PBEsol, corrected for its size, and set against HSE06's band edges", "program": "VASP 6.6.1, with our DFT code for the band edges and the permittivity, and pydefect 0.10.1 for the correction"}, "notes": ["Charges from +2 to −2 were calculated, in a supercell of 81 atoms whose images lie 9.6 Å apart. There, at one mean-value k-point, away from Γ, VASP relaxed 16 defect structures with PBEsol, and then, with r²SCAN, the best at each charge that the defect held. A relaxation stops, often at its first step in the second functional, once it is predicted to gain under 4 meV more in the first or 8 meV in the second, and that gain is counted. One that runs out of steps may have up to 50 meV left. The size correction (after Kumagai and Oba) uses a static permittivity of 8.4 to 8.6 by axis.", "But for a few atoms, the crystal's cell is nearly 2 copies of a smaller one. The smaller cell's bands and phonon branches are folded into this one's zone, so a gap may be direct, or a state or mode lie at Γ, only by that folding.", "Each charge's spin was chosen at a k-point that splits degenerate levels, and in PBEsol unless another came close there, so a higher one may be the true one. Only its likeliest places were calculated, so a lower one may have been missed. Only the nearest neighbours are listed, so longer bonds may be left out.", "The remaining notes are on the crystal's structure and ground state.", "The gap in r²SCAN is typically 20 to 30% too narrow, by our tests."], "caution": "Some of these results are doubtful; see the notes after them.", "values": {"stable_charges": null, "transition_levels": null, "formation_energy_with_fermi_level_at_valence_band_top_eV": null, "formation_energy_with_fermi_level_in_mid_gap_eV": null}, "structure": {"cell": {"a": 5.656, "c": 27.116}, "sites": [["Zn", "3a", 0, 0, 0.0002], ["Al", "3a", 0, 0, 0.1185], ["Al", "3a", 0, 0, 0.3118], ["Al", "3a", 0, 0, 0.5001], ["Al", "3a", 0, 0, 0.6213], ["Al", "9b", 0.1615, 0.8385, 0.8895], ["Al", "9b", 0.1686, 0.8314, 0.3968], ["O", "3a", 0, 0, 0.1874], ["O", "3a", 0, 0, 0.4344], ["O", "3a", 0, 0, 0.6878], ["O", "3a", 0, 0, 0.9273], ["O", "9b", 0.1542, 0.8458, 0.2676], ["O", "9b", 0.165, 0.835, 0.7629], ["O", "9b", 0.166, 0.834, 0.5237], ["O", "9b", 0.1875, 0.8125, 0.0217]], "relaxed_in": "r²SCAN", "starting_structure": "a calculated one from the Materials Project"}, "ground_state": {"method": "r²SCAN", "program": "our DFT code", "energy_above_hull_meV_per_atom": 29, "magnetic_order": "none"}, "notes_on_the_results": {"notes": ["The band edges are HSE06's, by our DFT code, 6.4 eV apart. Aligned by the mean electrostatic potential, HSE06's valence-band top lies 0.93 eV below r²SCAN's, and its conduction-band bottom 0.15 eV above r²SCAN's, whose gap is 5.33 eV with the supercell's settings. Unless it is said below, a deep level stays put while those edges move, so its depth changes by that edge's shift.", "The defect's levels aren't settled, since at a charge of −2 a run didn't finish or didn't settle.", "The study goes on without counting those runs of the defect, so none of the numbers below is settled. As the Fermi level rises through the gap, the defect's charge goes from +2 to +1, then 0, then −1, then −2. (+2/+1) lies 0.05 eV above the valence-band top and 6.36 eV below the conduction-band bottom. (+1/0) lies 1.35 eV above the valence-band top and 5.05 eV below the conduction-band bottom. (0/−1) lies 3.87 eV above the valence-band top and 2.53 eV below the conduction-band bottom. (−1/−2) lies 4.08 eV above the valence-band top and 2.33 eV below the conduction-band bottom.", "At a charge of −2, it has 4 Al at 1.79 to 2.01 Å and 1 O at 2.13 Å, and 2 O atoms have moved 0.7 to 0.9 Å away from it. At a charge of −1, with one unpaired electron and 84% of the atoms' spin on two O, it has 3 Al at 1.78 to 2.14 Å and 2 O at 2.01 to 2.16 Å, and one O atom has moved 1.2 Å away from it. At a charge of 0, it has 1 O at 1.48 Å, and one O atom has moved 0.8 Å away from it. At a charge of +1, with one unpaired electron and 86% of the atoms' spin on four O, it has 1 O at 1.37 Å, and one O atom has moved 0.8 Å away from it. At a charge of +2, it has 1 O at 1.35 Å, and one O atom has moved 0.8 Å away from it.", "Formation energy, not settled: 3.79 eV with the Fermi level in mid-gap (2.39 eV at the valence-band top and −1.06 eV at the conduction-band bottom), under the conditions of growth that favour the defect most, with a chemical potential, counted from the element at 0 K, of −1.10 eV for O, in equilibrium with O₂ gas at 1000 K and 1 bar. Under the conditions that favour it least, it costs 2.64 eV more. Where the energy is below zero, the defect would form until it had moved the Fermi level. These energies put the crystal 29 meV per atom above its competing phases of other formulas, which is within the functional's error, so it is taken as level with them, which narrows the chemical potentials' range or fixes them.", "At a charge of −1 the defect can capture a hole from the valence-band top, which frees 3.87 eV. Its luminescence isn't settled, since its levels aren't, so these numbers are only for information. The atoms then move, by 2.8 amu^½ Å in mass-weighted distance, and give 2.71 eV to phonons, so the emission peaks at 1.16 eV. Of that relaxation, 0.41 eV is the correction for the cell's size, mostly for the ions' polarisation beyond it. The motion and its forces are only those within the cell. By the forces that set off that motion, the phonons' mean energy is 38 meV, and so the Huang–Rhys factor is 72. That makes the band 0.75 eV wide at half its height in the cold, and 0.96 eV at 300 K. The two states' parabolas cross 0.12 eV up, which is the classical barrier to capture without light. Any error in HSE06's gap passes into these energies.", "At a charge of −2 at least one starting structure didn't settle, or rearranged the whole cell, and is left out. That near the valence-band top, and at so high a charge, (+2/+1) may not lie in the gap at all, given the error of the correction for the cell's size."], "on_the_method": {"known_error": "This sort of defect wasn't checked systematically, but donors' levels deeper than 0.1 eV were 0.4 eV from measured ones on average, and anion vacancies' 0.6 eV; formation energies were 0.5 eV off for Schottky and Frenkel pairs, nearly all in halides, and a like calculation of neutral oxygen vacancies was 0.8 eV off."}}, "run_times": {"this_property": ["Our DFT code, r²SCAN single point (27 atoms, 32 k-points): 10 s on 4 vCPUs (Intel Xeon Platinum 8488C).", "Our DFT code, HSE06 single point with band energies (27 atoms, 25 k-points, bands at 1 k-point): 41 s on 16 vCPUs (AMD EPYC).", "Our DFT code, r²SCAN single point with band energies (27 atoms, 108 k-points, bands at 4 k-points): 18 s on 4 vCPUs (AMD EPYC).", "Our DFT code, r²SCAN DFPT Γ-point phonons, permittivity and Born charges with their ground state (27 atoms, 32 k-points, further k-points of its own for the field's response): 43 s on 16 vCPUs (AMD EPYC).", "pydefect, finite-size charge corrections, 15 runs: 2 to 3 s each on 4 vCPUs (AMD EPYC), summing to 32 s.", "Its runs, timed or not, include those on the perfect crystal, and any on an element, but not those behind its hull of competing phases."]}}